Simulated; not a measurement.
{"formula": "Zr2GeSiSe2", "space_group": "P-4m2", "property": "optical response and colour of a metal", "method": {"name": "r²SCAN", "program": "dft", "known_error": "In our tests on 21 metals, its reflectance near 633 nm missed the measured one by 4 percentage points in the median, but by 19 to 28 in copper, TiN and AuAl₂, and in an earlier test by 38 in VN."}, "notes": ["The spectrum is that of independent particles, without local fields or spin–orbit coupling. The free electrons' damping isn't calculated, but taken as 0.1 eV. The transitions between bands are smeared by 0.1 eV, and their lifetimes, which would smooth peaks and dips, are left out.", "A reflectance is a flat surface's at normal incidence, and the colour is that of its mirror reflection in daylight. They and ε are means over polarisations. The film is free-standing and has that mean ε, and the sunlight is AM1.5G. The sphere is far smaller than the wavelength, and a value for a range is a mean over photon energy. The dip is the lowest clear local minimum from 390 to 750 nm, and its place is only rough.", "The lowest plasmon is taken as the first energy at which ε₁ rises through zero with an ε₂ under 2, or under 5 if that zero is sharp. The strongest peak of energy loss can lie far higher. Over 8 eV ε₁ often grazes zero, so the plasmon can be many eV wide, and another zero could have counted. Its energy hasn't been tested against measurement."], "values": {"unscreened_plasma_energy_of_free_electrons_eV": 2.01, "least_unscreened_plasma_energy_over_polarisations_eV": 1.08, "polarisation_of_plasmon_and_onset": "across c", "lowest_plasmon_eV": 19.09, "interband_onset_eV": null, "reflectance_percent": {"450 nm": 43, "550 nm": 43, "633 nm": 41, "650 nm": 41}, "permittivity_at_633_nm": {"ε1": 11, "ε2": 12}, "dip_in_reflectance": {"wavelength_nm": 670, "reflectance_percent": 41}, "interband_ε2": {"0.5 eV": 59, "0.75 eV": 13, "1 eV": 9.9, "1.25 eV": 13, "1.5 eV": 12, "2 eV": 12, "3 eV": 14, "5 eV": 14}, "colour_CIELAB": {"L*": 72, "a*": -2, "b*": 0, "C*": 2}, "sunlight_absorbed_by_an_opaque_piece_percent": 54, "daylight_through_a_10_nm_film_percent": 30, "width_of_hyperbolic_range_eV": 0.19, "absorption_of_a_small_sphere_in_water_um2_per_um3": {"400 to 700 nm": 10, "700 to 1350 nm": 6.1}, "mean_interband_ε2_from_800_to_2500_nm": 16}, "structure": {"cell": {"a": 3.667, "c": 8.456}, "sites": [["Zr", "2g", 0, 0.5, 0.2565], ["Ge", "1a", 0, 0, 0], ["Si", "1b", 0.5, 0.5, 0], ["Se", "2g", 0, 0.5, 0.6249]], "relaxed_in": "r²SCAN", "starting_structure": "a calculated one from the Open Quantum Materials Database"}, "ground_state": {"method": "r²SCAN", "program": "dft", "energy_above_hull_meV_per_atom": 5, "magnetic_order": "none"}, "notes_on_the_results": {"notes": ["The free electrons' plasma energy is 2.01 eV (2.3 across c and 1.1 along c). The plasmon is given for light polarised across c, where the crystal conducts best. That polarisation's ε₁ first rises through zero at 1.07 eV, but with an ε₂ of 14 that is too damped to count as a plasmon. The lowest zero that is sharp, or has little loss, is the plasmon at 19.09 eV.", "Up to 8 eV, the mean ε₂ of the transitions between bands has a local peak of 17 at 3.3 eV. For light polarised across c, the ε₂ of the transitions between bands is already over 1 at 0.3 eV, the lowest energy that is looked at, so no onset is given. A clear window, in which it stays under 1 just above the plasmon, is looked for only where the plasmon lies under 5 eV.", "Between 0.5 and 5 eV, a small sphere of it in water absorbs with its most prominent peak at 0.99 eV, where its cross-section for each volume is 5.8 μm² per μm³ and ε is −3.6 + 13i for the polarisation that absorbs most. By 5 eV that cross-section has risen further, to 35. The sphere's plasmon needs ε₁ near −3.5 and a small ε₂.", "From 0.68 eV to 0.87 eV the crystal is hyperbolic: ε₁ is negative for one polarisation and positive for another, and in both larger in size than ε₂. The loss matters least at 0.77 eV, where ε is −27 + 16i across c and 10 + 5.9i along c. Its lower end is set by the positive ε₁, and just beyond it ε is 7.5 + 8.0i along c. Its upper end is set by the negative ε₁, and just beyond it ε is −13 + 13i across c."]}, "run_times": {"this_property": ["r²SCAN single point with independent-particle optics (6 atoms, 576 k-points, 82 bands, k·p interpolation between the k-points): 50 s on 4 vCPUs (AMD EPYC)."]}}